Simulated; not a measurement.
{"formula": "LaRuSn2", "space_group": "Cmcm", "property": "relaxed structure and formation energy", "method": {"name": "r²SCAN", "program": "dft", "known_error": "On alloys and other crystals with few anions or none in our tests, it missed measured formation enthalpies by 0.05 eV per atom and volumes by 1.5% on average. Its competing phases and elements may have used any of our builds. Put on one zero, their energies agreed within 0.13 meV per atom in nine of ten, but about one magnetic run in fifty ended in another state."}, "notes": ["A learned potential took the relaxation's first steps, and DFT finished it. No distortion of lower symmetry was looked for, except any that an order of spins or orbitals brings, so the crystal may be unstable against one.", "The values with spin–orbit coupling rest on a further run, with no atom moved. All the others leave it out.", "The hull is built from a list of measured and predicted phases of these elements, in the same method. Most of those were relaxed by a learned potential and then loosely by DFT, which in a few left the potential's cell as it was.", "In our tests the cohesive energies of 22 transition metals missed by 0.4 eV per atom on average, and a compound carries its elements' errors in proportion.", "The states at the Fermi level are averaged over about 0.1 eV.", "A label such as Sn1 counts that element's sites, in the structure's order.", "The formation energy is relative to double hcp La, hcp Ru and grey Sn.", "r²SCAN puts grey tin, the reference for Sn, about 0.1 eV per atom too far below white tin, the metal (against the real difference in Mehl et al., arXiv:2010.07168). So a metal's formation energy can be about 0.1 eV too high for each Sn atom, as our fit to measured intermetallics also finds, with a wide scatter. That changes its energy above the hull only where elemental Sn is a competing phase."], "structure": {"cell": {"a": 4.552, "b": 19.085, "c": 4.612}, "sites": [["La", "4c", 0, 0.1135, 0.25], ["Ru", "4c", 0, 0.3221, 0.25], ["Sn", "4c", 0, 0.4558, 0.25], ["Sn", "4c", 0, 0.7494, 0.25]], "relaxed_in": "r²SCAN", "before_relaxation": {"source": "a calculated one from the Alexandria database", "space_group": "Cmcm", "cell": {"a": 4.494, "b": 19.335, "c": 4.648}, "sites": [["La", "4c", 0, 0.1138, 0.25], ["Ru", "4c", 0, 0.3236, 0.25], ["Sn", "4c", 0, 0.4568, 0.25], ["Sn", "4c", 0, 0.7478, 0.25]]}}, "values": {"formation_energy_eV_per_atom": -0.542, "energy_above_hull_meV_per_atom": 53, "cohesive_energy_eV_per_atom": 4.73, "band_gap_eV": 0.0, "states_at_fermi_level_per_eV_per_atom": 0.75, "unenhanced_sommerfeld_coefficient_mJ_per_K2_per_mol_of_atoms": 1.78, "density_g_per_cm3": 7.91, "volume_Å3_per_atom": 25.04, "magnetic_order": "none", "formation_energy_with_spin_orbit_eV_per_atom": -0.544, "band_gap_with_spin_orbit_eV": 0.0, "states_at_fermi_level_with_spin_orbit_per_eV_per_atom": 0.75, "dimensions_of_bonding": 3, "is_polar": false, "nearest_neighbours_Å": {"Ru–Sn": 2.55, "La–Sn": 3.45}, "neighbours": {"La": "10 Sn at 3.45 to 3.77 Å and 4 Ru at 3.47 Å", "Ru": "5 Sn (1 at 2.55, 2 at 2.67 and 2 at 2.68 Å) and 4 La at 3.47 Å", "Sn1": "1 Ru at 2.55 Å, 2 Sn at 2.86 Å and 6 La (4 at 3.50 and 2 at 3.77 Å)", "Sn2": "4 Ru (2 at 2.67 and 2 at 2.68 Å), 4 Sn at 3.24 Å and 4 La (2 at 3.45 and 2 at 3.49 Å) [distorted cuboctahedron]"}, "lowest_mixture_of_other_formulas": [{"formula": "La2RuSn4", "space_group": "Pnma", "share_of_atoms": 0.875, "formation_energy_eV_per_atom": -0.681, "structure_is_by_analogy": true}, {"formula": "Ru", "share_of_atoms": 0.125}], "energy_above_that_mixture_meV_per_atom": 53}, "notes_on_the_results": {"notes": ["Another structure of this formula, one from Alexandria in space group Cmcm too but with its atoms arranged differently, lies 35 meV per atom below the crystal. That structure has a formation energy of −0.577 eV per atom and 23.6 Å³ per atom, and is listed with 8 atoms in its primitive cell. On its own mesh of k-points, that structure's gap is zero in r²SCAN.", "No lower state came from starting with parallel or opposed spins."]}, "run_times": {"relaxation_and_ground_state": ["The learned potential PET-MAD, first guess at the structure, which DFT may not use (8 atoms): 11 s on 4 vCPUs (AMD EPYC).", "r²SCAN single point, 8 runs (8 atoms): from 14 s (160 k-points, light settings) to 41 s (540 k-points) on 4 vCPUs (Intel Xeon), summing to 3.2 min.", "r²SCAN single point, 4 runs (16 atoms, spin-polarised, light settings): from 6 s (80 k-points) to 45 s (144 k-points) on 16 vCPUs, summing to 65 s.", "r²SCAN relaxation (8 atoms, 216 k-points, 6 steps): 17 s on 16 vCPUs (Intel Xeon).", "r²SCAN single point with band energies (8 atoms, 280 k-points, bands at 214 k-points): 6 s on 16 vCPUs (AMD EPYC).", "r²SCAN single point with density of states (8 atoms, 100 k-points, 800-point k-mesh for the density of states): 25 s on 4 vCPUs (Intel Xeon).", "r²SCAN+SOC single point with density of states (8 atoms, 100 k-points, 800-point k-mesh for the density of states): 33 s on 16 vCPUs (Intel Xeon).", "Together these used 47 vCPU-minutes."]}}